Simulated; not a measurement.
{"formula": "TlMgBr2Cl", "space_group": "P4/mmm", "property": "spin–orbit splittings at the band edges", "method": {"name": "r²SCAN with spin–orbit coupling", "program": "dft", "known_error": "In our tests on 11 semiconductors with no atom heavier than tellurium, r²SCAN's split-off energies were typically 5% under the measured ones (in Carrier and Wei, arXiv:cond-mat/0403409), while its gaps are usually too narrow, and its spin splittings have had only one test against measurement (Sakano et al., arXiv:1205.3005)."}, "notes": ["The bands, and so the gap, were made self-consistent with spin–orbit coupling, with no atom moved.", "The crystal has an inversion, which with time reversal keeps every level twofold, so no band's spins are split.", "The remaining notes are on the crystal's structure and ground state.", "Without spin–orbit coupling, the gap in r²SCAN+rVV10 of a halide of Tl or Pb is typically about 10% too narrow.", "With spin–orbit coupling a gap in r²SCAN+rVV10 is usually too narrow, so it needn't be nearer the real one than the gap without."], "values": {"r²SCAN_gap_without_the_coupling_eV": 3.82, "r²SCAN_gap_with_the_coupling_eV": 3.41, "valence_top_at": "A", "conduction_bottom_at": "Z", "valence_spin_splitting_meV": 0, "valence_spin_splitting_coefficient_α_eV_Å": 0, "conduction_spin_splitting_meV": 0, "conduction_spin_splitting_coefficient_α_eV_Å": 0}, "structure": {"cell": {"a": 5.298, "c": 4.855}, "sites": [["Tl", "1a", 0, 0, 0], ["Mg", "1d", 0.5, 0.5, 0.5], ["Br", "2e", 0, 0.5, 0.5], ["Cl", "1c", 0.5, 0.5, 0]], "relaxed_in": "r²SCAN+rVV10", "starting_structure": "a calculated one from the Alexandria database"}, "ground_state": {"method": "r²SCAN+rVV10", "program": "dft", "energy_above_hull_meV_per_atom": 46, "magnetic_order": "none"}, "notes_on_the_results": {"notes": ["Without the coupling, neither edge is a threefold level that lies clear of the other bands, so no split-off energy is given."]}, "run_times": {"this_property": ["r²SCAN single point, 2 runs (5 atoms): 6 s (72 k-points) and 7 s (288 k-points) on 4 vCPUs (Intel Xeon).", "r²SCAN single point with band energies, 2 runs (5 atoms, 72 k-points): 6 s (bands at 10 k-points) and 11 s (bands at 54 k-points) on 4 vCPUs (Intel Xeon).", "r²SCAN+SOC single point with band energies (5 atoms, 72 k-points, with a search for the band edges over many further k-points): 4 s on 16 vCPUs (Intel Xeon).", "Together these used 3.1 vCPU-minutes."]}}